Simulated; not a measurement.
{"material": "amorphous Mo₆₂B₂₈Si₁₀", "nominal_atomic_percent": {"B": 28.0, "Mo": 62.0, "Si": 10.0}, "how_its_cells_were_made": "The learned potential PET-MAD-S 1.6 cooled 6 melts of about 100 atoms (starting temperature 3600 to 3900 K) at 99 to 110 K/ps, with its pressure corrected to DFT's, to 45% of their starting temperature, and then to 300 K in a few ps. VASP, in r²SCAN at one k-point, without spin, then relaxed each glass's atoms and volume at 0 K. So fast a quench leaves more disorder than a real glass has, and the composition may really crystallise or unmix.", "cell": "Number 4 of 6. One cell's values scatter about the glass's.", "atoms_in_the_cell": {"B": 28, "Mo": 62, "Si": 10}, "structure": {"method": "A learned potential's quench, relaxed in r²SCAN by VASP.", "cubic_cell_side_angstrom": 10.862, "positions_angstrom": {"B": [[7.18, 6.32, 5.26], [8.52, 5.24, 4.95], [3.75, 3.57, 8.63], [1.65, 6.37, 3.03], [8.68, 9.38, 10.1], [9.21, 5.53, 2.39], [5.52, 3.73, 8.26], [1.79, 0.78, 3.95], [7.72, 2.87, 2.54], [8.12, 9.55, 3.95], [9.37, 2.99, 10.52], [0.41, 0.49, 0.21], [3.25, 7.39, 7.05], [8.56, 1.97, 3.7], [7.78, 2.28, 6.89], [9.92, 9.21, 3.54], [2.6, 4.39, 7.33], [8.83, 3.65, 7.52], [6.6, 6.55, 6.99], [5.63, 10.2, 9.16], [1.99, 6.19, 7.63], [0.6, 6.64, 10.72], [8.03, 6.71, 1.94], [1.72, 3.76, 0.72], [6.36, 9.57, 1.57], [9.69, 2.75, 8.8], [4.3, 4.06, 1.69], [4.32, 9.26, 9.85]], "Mo": [[1.04, 8.26, 4.2], [6.63, 4.32, 6.39], [9.4, 1.69, 1.4], [2.94, 10.15, 2.94], [1.94, 8.06, 1.42], [1.31, 2.59, 5.05], [2.37, 2.14, 7.74], [1.97, 4.86, 9.55], [1.19, 10.86, 8.81], [2.97, 5.78, 1.05], [6.37, 7.72, 3.17], [6.21, 2.47, 4.28], [4.36, 5.66, 7.83], [10.53, 7.32, 1.99], [0.08, 9.03, 10.55], [5.47, 10.11, 3.81], [7.95, 4.4, 0.76], [7.61, 10.41, 8.04], [2.16, 4.14, 2.91], [8.63, 9.24, 1.63], [2.63, 10.67, 0.07], [10.72, 4.61, 1.07], [6.63, 8.53, 10.34], [5.07, 4.35, 10.31], [1.31, 1.78, 1.94], [0.68, 2.48, 9.98], [2.45, 5.74, 5.38], [10.78, 5.31, 4.17], [5.87, 6.0, 1.23], [7.33, 0.53, 2.62], [1.39, 8.7, 7.14], [9.68, 9.41, 5.82], [7.04, 0.25, 10.76], [7.43, 2.82, 9.15], [7.74, 0.53, 5.42], [10.83, 7.0, 8.54], [5.58, 1.86, 6.97], [3.33, 2.59, 0.14], [6.93, 5.72, 9.09], [8.89, 6.96, 10.73], [9.15, 3.23, 5.35], [0.37, 4.23, 7.22], [0.42, 10.16, 2.11], [8.87, 5.96, 6.85], [7.21, 4.92, 3.36], [2.56, 7.86, 9.45], [4.95, 6.84, 5.45], [5.33, 8.25, 7.93], [7.16, 8.52, 5.81], [3.4, 9.03, 5.5], [10.08, 1.45, 7.15], [10.27, 0.62, 4.2], [3.62, 10.48, 8.02], [4.98, 1.52, 9.46], [9.71, 4.87, 9.39], [3.87, 2.09, 3.06], [4.71, 5.02, 3.59], [9.43, 0.69, 9.81], [8.89, 7.31, 4.06], [4.42, 8.63, 1.14], [6.0, 2.63, 1.24], [3.64, 0.91, 5.41]], "Si": [[3.86, 3.48, 5.43], [5.53, 10.3, 6.35], [4.82, 0.38, 1.37], [9.99, 9.59, 8.27], [8.08, 7.91, 8.24], [0.18, 6.82, 6.08], [1.28, 0.14, 6.12], [4.7, 6.87, 10.08], [10.46, 3.1, 3.18], [3.54, 7.49, 3.39]]}}, "density": {"method": "The volume that VASP's r²SCAN gave after the learned potential's quench.", "known_error": "Against 31 measured amorphous metals it was 3% high on average, and its root-mean-square error in a change was 9%.", "g_per_cm3": 8.47}, "resistivity": {"method": "Calculated by the Kubo–Greenwood formula, in r²SCAN without spin, by our plane-wave PAW DFT code, at 500 eV on a shifted 3×3×3 mesh. The formula's delta function is broadened to a half-width of 0.1 eV at 1/e of its height. The conductivity is averaged over the axes. The structure is VASP's relaxed one, with no thermal motion, so the temperature enters only by the Fermi function. Spin–orbit coupling, localisation beyond the cell, and a real sample's impurities, voids and surfaces are left out.", "known_error": "It narrowly missed our bar on 93 measured amorphous metals with under 40% of Mn, Fe and Co. It was about 10% low on average, and the root-mean-square error of the logarithm was 26% (32% among films), against 53% for one constant. By a split made afterwards, the 71 that are based on transition metals give 21% against 28%, with 83% of clearly different pairs in the right order, where our bar is 85%. All ten that measure over 300 µΩ cm came out at 0.4 to 0.7 of that. Only one of the 93 held nitrogen, and none was a boride or phosphide of an early transition metal.", "at_300_k_microohm_cm": 150.0, "at_other_broadenings_microohm_cm": {"0.05 eV": 152.0, "0.2 eV": 140.0, "0.4 eV": 136.0}, "notes_on_the_results": {"cautions": ["Among the checked alloys that were calculated at 100 to 200 µΩ cm, one constant did as well as this method (22%), so a small difference from another such alloy may not be real."]}}, "density_of_states": {"method": "Our sums over the same levels, in r²SCAN without spin, by our plane-wave PAW DFT code, each broadened by exp(−x²/s²) with s = 0.15 eV, and counting both spins.", "known_error": "It wasn't checked against measurements. A measured Sommerfeld coefficient is larger than the bare one, by the electrons' coupling to vibrations and spins.", "at_the_fermi_level_per_ev_and_atom": 0.51}, "run_times": ["r²SCAN ground state and Kubo–Greenwood sums in our DFT code (100 atoms): 130 s on 16 vCPUs (AMD EPYC)."]}